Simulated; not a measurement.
{"formula": "Fe3Sn2S2", "space_group": "R-3m", "property": "magnetic ground state among collinear orders", "method": {"name": "r²SCAN", "program": "dft", "known_error": "On metals of V to Ni other than oxides and halides in our tests, it told rightly whether a magnet has a net moment or is an antiferromagnet in 82 of 96, made strong magnets' net moments 14% too large on average, and gave moments to 13 of 22 that have no magnetic order. Its competing phases and elements may have used any of our builds. Put on one zero, their energies agreed within 0.13 meV per atom in nine of ten, but about one magnetic run in fifty ended in another state."}, "notes": ["The moments are spins alone, and a site's is that within a sphere whose radius is about 0.4 of its atom's shortest bond.", "A label such as Sn1 counts that element's sites, in the structure's order.", "The values with spin–orbit coupling rest on a further run, with no atom moved and the spins started along c. All the others leave it out.", "Moments that are too large can reverse the polarisation's sign, as they do in iron.", "In our tests r²SCAN made most magnetic metals' net moments too large, a few by over half. A weak moment can be several times too large, and even a large one may not be real.", "r²SCAN puts the magnetic metals Cr, Fe and Co too low in energy beside many of their compounds, so this crystal's energy above the hull may be too high."], "caution": "Some of these results are doubtful; see the notes after them.", "structure": {"cell": {"a": 5.5, "c": 13.636}, "sites": [["Fe", "9d", 0.5, 0, 0.5], ["Sn", "3a", 0, 0, 0], ["Sn", "3b", 0, 0, 0.5], ["S", "6c", 0, 0, 0.2839]], "relaxed_in": "r²SCAN", "starting_structure": "a calculated one from the Alexandria database"}, "values": {"magnetic_order": "ferromagnetic", "kind_of_order_is_decided_in_this_method": true, "net_moment_μB_per_formula_unit": 7.37, "magnetisation_T": 0.72, "site_moments_μB": {"Fe": 2.55, "Sn1": -0.07, "Sn2": -0.07}, "spin_polarisation_at_fermi_level_percent": -51, "with_spin_orbit": {"sizes_of_spin_moments_μB": {"Fe": 2.54}, "net_spin_moment_μB_per_formula_unit": 7.3}, "without_it_on_the_same_k_points": {"sizes_of_spin_moments_μB": {"Fe": 2.54}, "net_spin_moment_μB_per_formula_unit": 7.3}, "list_of_orders": [{"order": "parallel spins", "energy_meV_per_magnetic_atom": 0}, {"order": "spins opposed in none of the Fe–Fe pairs at 2.75 Å and half at 4.81 Å", "energy_meV_per_magnetic_atom": 35}, {"order": "spins opposed in none of the Fe–Fe pairs at 2.75 Å and all at 4.81 Å", "energy_meV_per_magnetic_atom": 62}, {"order": "spins opposed in 2/3 of the Fe–Fe pairs at 2.75 Å and 2/3 at 4.81 Å", "energy_meV_per_magnetic_atom": 89}]}, "ground_state": {"method": "r²SCAN", "program": "dft", "energy_above_hull_meV_per_atom": 111}, "notes_on_the_results": {"notes": ["By their coarse meshes of k-points, the list's energies can be several meV off.", "The polarisation is averaged over about 0.1 eV, and is negative since it favours the minority spin.", "This is the lowest state found from ten collinear starts. The list's distances and energies, per Fe, are from rougher runs with fewer k-points, on the structure relaxed from parallel spins. With the two compared states relaxed and with the full k-points, the best other state of short period (spins opposed in none of the pairs at 2.75 Å and all at 4.81 Å) lies 60 meV per Fe higher. An order that turns over less often, as with two layers up and two down, or unevenly, as with one spin in four, lies closer to parallel spins, at +35 meV per Fe in the rougher runs, but isn't counted as the best other state. The list leaves out further states, from +112 up."]}}